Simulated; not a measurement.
{"formula": "NaLiIn2Cl4", "space_group": "P1", "property": "relaxed structure and formation energy", "method": {"name": "r²SCAN+rVV10", "program": "dft"}, "notes": ["A learned potential took the relaxation's first steps, and DFT finished it. No distortion of lower symmetry was looked for, except any that an order of spins or orbitals brings, so the crystal may be unstable against one.", "The hull is built from a list of measured and predicted phases of these elements, in the same method. Most of those were relaxed by a learned potential and then loosely by DFT, which in a few left the potential's cell as it was.", "A label such as In1 counts that element's sites, in the structure's order.", "The formation energy is relative to bcc Na, bcc Li, fcc In and Cl₂ molecules.", "Our list of phases has no other structure of this formula, so none was compared.", "The gap of a halide in r²SCAN+rVV10 is typically 25 to 35% too narrow, by our tests."], "structure": {"cell": {"a": 6.224, "b": 6.687, "c": 6.322, "alpha": 61.79, "beta": 82.06, "gamma": 63.04}, "sites": [["Na", "1a", 0, 0, 0], ["Li", "1a", 0.2103, 0.495, 0.74], ["In", "1a", 0.575, 0.0024, 0.5102], ["In", "1a", 0.7253, 0.4959, 0.3493], ["Cl", "1a", 0.1546, 0.5313, 0.3503], ["Cl", "1a", 0.1728, 0.9011, 0.6289], ["Cl", "1a", 0.5184, 0.0673, 0.9337], ["Cl", "1a", 0.8563, 0.4676, 0.9216]], "relaxed_in": "r²SCAN+rVV10", "before_relaxation": {"source": "a calculated one from the Alexandria database", "space_group": "P1", "cell": {"a": 6.67, "b": 6.807, "c": 6.856, "alpha": 61.48, "beta": 85.97, "gamma": 62.02}, "sites": [["Na", "1a", 0, 0, 0], ["Li", "1a", 0.2229, 0.4977, 0.758], ["In", "1a", 0.5622, 0.0035, 0.5513], ["In", "1a", 0.7638, 0.4985, 0.3286], ["Cl", "1a", 0.1504, 0.5527, 0.3908], ["Cl", "1a", 0.1918, 0.8924, 0.6797], ["Cl", "1a", 0.5608, 0.0758, 0.9387], ["Cl", "1a", 0.9209, 0.4462, 0.9505]]}}, "values": {"formation_energy_eV_per_atom": -1.511, "energy_above_hull_meV_per_atom": 63, "cohesive_energy_eV_per_atom": 3.17, "band_gap_eV": 1.55, "gap_is_direct": true, "least_direct_gap_eV": 1.55, "density_g_per_cm3": 3.24, "volume_Å3_per_atom": 25.71, "magnetic_order": "none", "dimensions_of_bonding": 3, "is_polar": true, "nearest_neighbours_Å": {"Li–Cl": 2.36, "Na–Cl": 2.63, "In–Cl": 2.78}, "neighbours": {"Na": "5 Cl (4 at 2.63 to 2.88 and 1 at 3.40 Å) [1 more Cl at 3.93 Å]", "Li": "4 Cl at 2.36 to 2.42 Å [LiCl₄, with angles of 100 to 137°]", "In1": "4 Cl at 2.80 to 3.07 Å and 1 In at 3.49 Å [InCl₄, all to one side, with angles of 75 to 148°; 2 more Cl at 3.51 to 3.59 Å]", "In2": "5 Cl (2 at 2.78 to 2.79 and 3 at 3.18 to 3.45 Å, the nearest two 85° apart) and 1 In at 3.49 Å [1 more Cl at 3.72 Å]", "Cl1 and Cl4": "1 Li at 2.38 to 2.42 Å, 1 Na at 2.63 to 2.64 Å and 2 In at 2.78 to 3.07 Å", "Cl2": "1 Li at 2.36 Å, 1 Na at 2.69 Å and 1 In at 2.80 Å", "Cl3": "1 Li at 2.39 Å, 2 In at 2.86 and 3.18 Å and 2 Na at 2.88 and 3.40 Å"}, "shortest_distances_of_other_pairs_Å": {"Na–Li": 3.68, "Li–In": 3.74, "Na–In": 3.84}, "lowest_mixture_of_other_formulas": [{"formula": "In7Cl9", "space_group": "Pa-3", "share_of_atoms": 0.444, "formation_energy_eV_per_atom": -1.137, "structure_is_from": "the Materials Project"}, {"formula": "LiCl", "space_group": "Fm-3m", "share_of_atoms": 0.25, "formation_energy_eV_per_atom": -2.126, "structure_is_from": "the Materials Project"}, {"formula": "NaCl", "space_group": "Fm-3m", "share_of_atoms": 0.25, "formation_energy_eV_per_atom": -2.147, "structure_is_from": "the Materials Project"}, {"formula": "In", "share_of_atoms": 0.056}], "energy_above_that_mixture_meV_per_atom": 63}, "notes_on_the_results": {"notes": ["Through its 5 Cl, Na shares edges with 1 Li and 3 In, and corners with 2 Na (Na–Cl–Na 164°), 3 Li and 5 In. Through its 4 Cl, Li shares edges with 1 Na and 1 In, and corners with 3 Na and 7 In. Through its 4 Cl, In1 shares edges with 1 Na, 1 Li and 2 In, and corners with 3 Na, 2 Li and 1 In (In–Cl–In 64°). Through its 5 Cl, In2 shares edges with 2 Na and 2 In, and corners with 2 Na, 5 Li and 3 In (In–Cl–In 64 to 172°).", "No moments survive from a start with parallel spins.", "The band gap is direct, at the zone-boundary point k = (0.5, 0, −0.5). Here k is in the reciprocal axes of the conventional cell."], "on_the_method": {"known_error": "On compounds with a large volume per atom in our tests, it missed measured formation enthalpies by 0.06 eV per atom and volumes by 1.7% on average. Its competing phases and elements may have used any of our builds. Put on one zero, their energies agreed within 0.13 meV per atom in nine of ten, but about one magnetic run in fifty ended in another state."}}, "run_times": {"relaxation_and_ground_state": ["The learned potential PET-MAD, first guess at the structure, which DFT may not use (8 atoms): 12 s on 4 vCPUs (AMD EPYC).", "r²SCAN+rVV10 single point (8 atoms, 48 k-points, spin-polarised): 27 s on 4 vCPUs (Intel Xeon).", "r²SCAN+rVV10 single point (8 atoms, 210 k-points): 12 s on 16 vCPUs (Intel Xeon).", "r²SCAN+rVV10 relaxation, 2 runs (8 atoms, 48 k-points): 8 s (2 steps) and 22 s (10 steps) on 16 vCPUs (Intel Xeon).", "r²SCAN+rVV10 single point with band energies (8 atoms, 48 k-points, bands at 197 k-points): 11 s on 16 vCPUs (Intel Xeon).", "r²SCAN+rVV10 single point with band energies (8 atoms, 48 k-points, bands at 22 k-points): 17 s on 4 vCPUs (Intel Xeon).", "Together these used 18 vCPU-minutes."]}}